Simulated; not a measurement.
{"formula": "VIrGa", "space_group": "P-62m", "property": "magnetic moments under pressure", "method": {"name": "r²SCAN, from cells of slightly less and more volume with the shape and atoms relaxed, at 0 K", "program": "dft", "known_error": "In our tests of r²SCAN on three strongly magnetic metals, the net moment's fall with pressure was within 12% of the measured one in two of them, but three times too small in YFe₂, and in 29 crystals whose d ln m/d ln V was 1 or more, another meta-GGA found no magnetic order in half, and typically differed by a factor of two in the rest."}, "notes": ["The values leave out spin–orbit coupling."], "caution": "The crystal's structure or ground state is in some doubt; see the notes after the results.", "values": {"log_moment_slope_with_log_volume": 6.4, "hydrostatic_bulk_modulus_GPa": 205}, "structure": {"cell": {"a": 7.208, "c": 2.814}, "sites": [["V", "3f", 0.365, 0, 0], ["Ir", "1a", 0, 0, 0], ["Ir", "2d", "1/3", "2/3", 0.5], ["Ga", "3g", 0.7015, 0, 0.5]], "relaxed_in": "r²SCAN", "starting_structure": "a calculated one from the Open Quantum Materials Database"}, "ground_state": {"method": "r²SCAN", "program": "dft", "energy_above_hull_meV_per_atom": 2, "magnetic_order": "antiferromagnetic"}, "notes_on_the_results": {"notes": ["With 2% less and more volume (steps of 0.02 in ln V), and the shape and atoms relaxed, in the same magnetic order, the pressure changes by +4.30 and −3.90 GPa, which is a bulk modulus of 205 GPa. Each 1% of volume changes a by 0.27% and c by 0.45%.", "The integral of the spin density's size, which is 0.32 μB per atom, changes by −13.15% when squeezed and by +12.45% when stretched, so d ln m/d ln V is 6.40.", "The remaining notes are on the crystal's structure and ground state.", "Only some starts reach its moments, and DFT often gives such a metal moments that the real one lacks, so this one's may not be real."]}, "run_times": {"this_property": ["r²SCAN relaxation in a fixed cell, 6 runs (18 atoms, 432 k-points, spin-polarised): from 57 s (1 step) to 2.9 min (4 steps) on 16 vCPUs (AMD EPYC), summing to 12 min."]}}